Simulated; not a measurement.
{"formula": "PtSnS", "space_group": "Pca2_1", "property": "surface energy and band edges", "of": {"face": "(1 2 0)", "termination": "Pt, with Sn2S2 at 0.92 Å beneath it as cut"}, "method": {"name": "r²SCAN on a slab, with HSE06 for the band edges that are marked so", "program": "dft", "known_error": "In our tests on ten faces, ionisation energies were on average 0.4 eV off in HSE06 and 0.8 in r²SCAN, and up to 1.1 and 1.7 too low (MgO), and seven faces' affinities 0.3 and 0.4 eV off on average, and up to 0.9 and 1.2; the surface energy is untested."}, "notes": ["The band edges are the crystal's own, and leave out the face's states in the gap.", "The cut parts a slightly buckled plane of atoms, and a face that ends in the whole plane can have very different values.", "The cut breaks 9.4 Pt–Sn (2.62 to 2.64 Å), 2.4 Pt–S (2.49 Å) and 2.4 Sn–S (2.52 Å) bonds per nm², for the two new faces together.", "The slab is bare and stoichiometric. A learned potential (PET-OMat) chose its cut and starting positions, from which r²SCAN relaxed it, with its middle held. A reconstruction may have been missed.", "The values leave out spin–orbit coupling."], "caution": "Some of these results are doubtful; see the notes after them.", "values": {"surface_energy_J_per_m2": 1.31, "ionisation_energy_eV": 5.4, "electron_affinity_eV": 4.66, "ionisation_energy_hse06_eV": 5.55, "electron_affinity_hse06_eV": 4.53, "gap_at_face_eV": 0.33, "filled_surface_states_above_valence_top_eV": 0.18, "empty_surface_states_below_conduction_bottom_eV": 0.23, "tensile_surface_stress_averaged_over_directions_N_per_m": 0.1, "outer_atoms_move_out_from_slab_middle_A": {"Pt": -1.04}}, "structure": {"cell": {"a": 6.165, "b": 6.174, "c": 6.144}, "sites": [["Pt", "4a", 0.0072, 0.2359, 0], ["Sn", "4a", 0.1163, 0.6334, 0.1131], ["S", "4a", 0.1196, 0.1277, 0.3787]], "relaxed_in": "r²SCAN", "starting_structure": "a calculated one from the Open Quantum Materials Database", "slab": {"atoms": 72, "thickness_A": 16.6, "surface_cell": {"a": 6.14, "b": 13.79, "gamma": 90.0}}}, "ground_state": {"method": "r²SCAN", "program": "dft", "energy_above_hull_meV_per_atom": 0, "magnetic_order": "none"}, "notes_on_the_results": {"notes": ["Relaxing forms new Pt–Sn bonds of 2.74 Å in place of severed ones.", "It moves Pt atoms by up to 1.3 Å, so the values are of a face that has rearranged, and may no longer end as it was cut.", "Another cut of this face gives 1.34 J/m².", "The remaining notes are on the crystal's structure and ground state.", "At its size, the gap in r²SCAN is typically 20 to 40% too narrow, by our tests, and can be under half the real one."]}, "run_times": {"this_property": ["The learned potential PET-OMat, first guess at the structure, which DFT may not use (12 atoms): 10 s on 4 vCPUs (Intel Xeon).", "The learned potential PET-OMat, screening and relaxations of candidate slabs, 3 runs (at most 128 atoms): from 44 s (1 face) to 2.8 min (12 faces) on 16 vCPUs (Intel Xeon), summing to 4.4 min.", "r²SCAN relaxation in a fixed cell, 9 runs (cell with vacuum): from 24 s (24 atoms, 16 k-points, 4 steps) to 4.3 min (72 atoms, 18 k-points, 7 steps) on 16 vCPUs (AMD EPYC), summing to 14 min.", "r²SCAN single point, 6 runs: from 22 s (12 atoms, 150 k-points) to 53 s (24 atoms, 25 k-points, cell with vacuum) on 4 vCPUs (AMD EPYC), summing to 3.4 min.", "r²SCAN single point, 10 runs: from 25 s (24 atoms, 25 k-points, cell with vacuum) to 3.5 min (72 atoms, 36 k-points, cell with vacuum) on 16 vCPUs (AMD EPYC), summing to 12 min.", "r²SCAN single point with band energies, 3 runs (cell with vacuum): from 59 s (36 atoms, 25 k-points, bands at 20 k-points) to 2.5 min (72 atoms, 15 k-points, bands at 14 k-points) on 16 vCPUs (AMD EPYC), summing to 4.6 min.", "r²SCAN single point with band energies, 2 runs (12 atoms, bands at 1 k-point): 15 s (54 k-points) and 20 s (5×5×5 k-mesh) on 4 vCPUs (AMD EPYC).", "HSE06 single point with band energies, 2 runs (12 atoms, 54 k-points): 39 s (bands at 1 k-point) and 58 s (bands at 5 k-points) on 16 vCPUs (AMD EPYC).", "HSE06 single point, 3 runs: from 67 s (12 atoms, 54 k-points) to 6.2 min (24 atoms, 9 k-points, cell with vacuum) on 16 vCPUs (AMD EPYC), summing to 11 min.", "HSE06 single point, 2 runs (48 atoms, cell with vacuum): 46 min (6 k-points) and 74 min (8 k-points) on 32 vCPUs (AMD EPYC).", "Together these used 77 vCPU-hours.", "These runs were for 4 cuts of its faces together."]}}